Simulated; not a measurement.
{"formula": "InNb6Te3Se5", "space_group": "P-6", "property": "optical response and colour of a metal", "method": {"name": "r²SCAN", "program": "dft", "known_error": "In our tests on 21 metals, its reflectance near 633 nm missed the measured one by 4 percentage points in the median, but by 19 to 28 in copper, TiN and AuAl₂, and in an earlier test by 38 in VN."}, "notes": ["The spectrum is that of independent particles, without local fields or spin–orbit coupling. The free electrons' damping isn't calculated, but taken as 0.1 eV. The transitions between bands are smeared by 0.1 eV, and their lifetimes, which would smooth peaks and dips, are left out.", "A reflectance is a flat surface's at normal incidence, and the colour is that of its mirror reflection in daylight. They and ε are means over polarisations. The film is free-standing and has that mean ε, and the sunlight is AM1.5G. The sphere is far smaller than the wavelength, and a value for a range is a mean over photon energy. The dip is the lowest clear local minimum from 390 to 750 nm, and its place is only rough.", "The lowest plasmon is taken as the first energy at which ε₁ rises through zero with an ε₂ under 2, or under 5 if that zero is sharp. The strongest peak of energy loss can lie far higher."], "caution": "Some of these results are doubtful; see the notes after them.", "values": {"unscreened_plasma_energy_of_free_electrons_eV": 1.93, "least_unscreened_plasma_energy_over_polarisations_eV": 0.64, "polarisation_of_plasmon_and_onset": "along c", "lowest_plasmon_eV": 0.67, "interband_onset_eV": 0.64, "width_of_clear_window_above_plasmon_eV": 0.0, "reflectance_percent": {"450 nm": 42, "550 nm": 44, "633 nm": 45, "650 nm": 45}, "permittivity_at_633_nm": {"ε1": 13, "ε2": 16}, "dip_in_reflectance": {"wavelength_nm": 470, "reflectance_percent": 42}, "interband_ε2": {"0.5 eV": 0.99, "0.75 eV": 2.2, "1 eV": 12, "1.25 eV": 15, "1.5 eV": 14, "2 eV": 16, "3 eV": 14, "5 eV": 13}, "colour_CIELAB": {"L*": 72, "a*": 1, "b*": 1, "C*": 2}, "sunlight_absorbed_by_an_opaque_piece_percent": 56, "daylight_through_a_10_nm_film_percent": 28, "width_of_hyperbolic_range_eV": 0.31, "absorption_of_a_small_sphere_in_water_um2_per_um3": {"400 to 700 nm": 9.5, "700 to 1350 nm": 3.1}, "mean_interband_ε2_from_800_to_2500_nm": 9.2}, "structure": {"cell": {"a": 10.337, "c": 3.551}, "sites": [["In", "1a", 0, 0, 0], ["Nb", "3j", 0.4856, 0.1115, 0], ["Nb", "3k", 0.1022, 0.6053, 0.5], ["Te", "3k", 0.0573, 0.3149, 0.5], ["Se", "1c", "1/3", "2/3", 0], ["Se", "1f", "2/3", "1/3", 0.5], ["Se", "3j", 0.3539, 0.296, 0]], "relaxed_in": "r²SCAN", "starting_structure": "a calculated one, made by putting other elements into a structure from the Materials Project or the Crystallography Open Database and relaxing it with the learned potential PET-OMat"}, "ground_state": {"method": "r²SCAN", "program": "dft", "energy_above_hull_meV_per_atom": 21, "magnetic_order": "none"}, "notes_on_the_results": {"notes": ["The free electrons' plasma energy is 1.93 eV (0.6 across c and 3.2 along c). The plasmon is given for light polarised along c, where the crystal conducts best. With the transitions between bands, the lowest plasmon lies at 0.67 eV, where that polarisation's ε₁ rises through zero and ε₂, with the free electrons' part, is 4.5. With such a loss a zero counts only if its width is under a fifth of its energy, and this one's width is 0.12 eV, which depends on the assumed damping. By axis, the lowest plasmons are: none under 8 eV across c and 0.67 eV along c.", "Up to 8 eV, the mean ε₂ of the transitions between bands has local peaks of 16 at 2.0 eV and 15 at 4.1 eV. For light polarised along c, the ε₂ of the transitions between bands first reaches 1 at 0.64 eV. It is over 1 at the plasmon, so no clear window, in which it would stay under 1, opens there.", "At 633 nm, depending on the polarisation, it reflects 46% across c and 42% along c, a contrast of 4 points.", "The absorption of a small sphere of it in water has no strong, clear peak between 0.5 and 5 eV, but rises to 40 μm² per μm³ by 5 eV. The sphere's plasmon needs ε₁ near −3.5 and a small ε₂.", "From 0.3 eV, the lowest energy that is looked at, to 0.61 eV the crystal is hyperbolic: ε₁ is negative for one polarisation and positive for another, and in both larger in size than ε₂. The loss matters least at 0.39 eV, where ε is 19 + 1.7i across c and −44 + 17i along c. Its upper end is set by the negative ε₁, and just beyond it ε is −4.4 + 5.2i along c.", "Its free electrons move almost only along one direction. Such a metal often opens a gap by a Peierls distortion, which needs a larger cell or less symmetry than the relaxation allows."]}, "run_times": {"this_property": ["r²SCAN single point with independent-particle optics (15 atoms, 300 k-points, 234 bands, k·p interpolation between the k-points): 54 s on 16 vCPUs (AMD EPYC)."]}}